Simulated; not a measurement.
{"formula": "ScCu5Zn2", "space_group": "P4/mmm", "property": "Bader charges", "method": {"name": "r²SCAN, with Bader's analysis of the density", "program": "our DFT code", "known_error": "In our tests on over 100 crystals, our DFT code's and VASP's mean charges of an element differed by 0.01 e in the median, and by about 0.3 e at most, in perchlorates, where our DFT code's match a calculation with all the electrons."}, "notes": ["Sites are numbered by element in the order of the structure's list, and are given only where an element's atoms differ by 0.05 e or more.", "A Bader charge is not an oxidation state: in a salt it's usually smaller, and in an alloy it also counts how the atoms share the space.", "Our own script averages the atoms' charges, and gives any maximum of the density on a bond between two like atoms of a non-metal or metalloid to those atoms.", "Electrons between the atoms, as in an electride, count as an atom's unless the density has a maximum there."], "values": {"mean_charges_e": {"Sc": 1.54, "Cu": -0.3, "Zn": -0.02}, "charges_of_unlike_sites_e": {"Cu1": 0.02, "Cu2": -0.38, "Zn1": 0.0, "Zn2": -0.05}, "mean_basin_volumes_Å3": {"Sc": 10.3, "Cu": 13.7, "Zn": 13.6}}, "structure": {"cell": {"a": 4.23, "c": 5.935}, "sites": [["Sc", "1a", 0, 0, 0], ["Cu", "1d", 0.5, 0.5, 0.5], ["Cu", "4i", 0, 0.5, 0.274], ["Zn", "1b", 0, 0, 0.5], ["Zn", "1c", 0.5, 0.5, 0]], "relaxed_in": "r²SCAN", "starting_structure": "a calculated one from the Open Quantum Materials Database"}, "ground_state": {"method": "r²SCAN", "program": "our DFT code", "energy_above_hull_meV_per_atom": 105, "magnetic_order": "none"}, "run_times": {"this_property": ["Our DFT code, r²SCAN single point with Bader charges (8 atoms, 810 k-points): 42 s on 4 vCPUs (Intel Xeon)."]}}